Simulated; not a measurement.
{"material": "monolayer MoSe₂ on Re(10-10)", "family": "contacts to monolayer semiconductors", "design": {"channel": "MoSe2", "contact": "Re", "face": "(10-10)"}, "system": "monolayer MoSe₂ on Re(10-10)", "channel": "MoSe₂", "contact": "Re", "contact_structure": "hcp", "contact_face": "(10-10)", "method": "One unstrained sheet on a slab of the contact, relaxed in r²SCAN+rVV10 by our DFT code, with 0.1 eV of Gaussian smearing, from a structure that the learned potential PET-MAD had chosen and relaxed. The free sheet's HSE06 band edges, with spin–orbit shifts from r²SCAN in VASP, are placed by the electrostatic potential at the sheet's innermost atoms. The values are the cells' weighted mean.", "check_against_measurements": {"summary": "Against published spectra of 18 monolayers on clean conductors (such as those of Bruix et al.), hole barriers were 0.20 eV off (root mean square, and 0.64 at worst), and the change from one channel to another 0.13 eV off, while three monolayer transistors' electron barriers (Xing et al. and Liu et al.) were 0.16 to 0.63 eV under the calculated ones. The change from one contact to another is much less sure: in those spectra it was 0.23 eV off, no better than predicting no change (0.20), and in devices, mostly of thicker flakes that were calculated as one sheet, it was 0.34 eV off against 0.42, a gain that rests on one laboratory's series, with only 5 of 14 large calculated changes measured at half their size or more. One more measured contact gave no result, as its relaxation didn't settle. A later comparison, with one spectrum each of MoSSe, WSSe, PtTe₂, phosphorene, arsenene and PbI₂ (such as that of Sakano et al.), was worse: their hole barriers were 0.38 eV off (0.73 for phosphorene), and a change of channel 0.41 eV, against 0.73 for predicting none. Beyond those, only the dichalcogenides of Mo and W, PtSe₂, InSe and GaSe were compared. The other properties, the metallic compounds and most of the other contacts weren't.", "properties": {"electron barrier": {"bar": "missed, with an error of 0.23 eV in a change of contact in spectra, against 0.20 for predicting no change, though it met the bar in devices and, over all the spectra, for a change of channel", "least_change_taken_as_resolved": "0.45 eV"}, "hole barrier": {"bar": "missed, with an error of 0.23 eV in a change of contact in spectra, against 0.20 for predicting no change, though it met the bar in devices and, over all the spectra, for a change of channel", "least_change_taken_as_resolved": "0.45 eV"}}, "failed": {"a barrier's change between two contacts, against spectra": "an error in a change of 0.23 eV, against a bar of 0.40 and 0.20 for predicting no change, though it beat that against devices"}}, "limits": "This is an ideal, clean and static contact to an undoped sheet, unlike a metal that is evaporated straight onto one. The free sheet's edges are moved rigidly, which leaves out the contact's screening of the gap and the mixing of their states. Barriers read from transistors can be far lower. Only pure Fe, Co and Ni have spin, and no charge density wave is looked for, though a contact's free top layer can relax into one. The sheet can shift one thin slab's work function by up to about 0.3 eV.", "caution": "Some of these results are doubtful; see the notes after them.", "definitions": "The electron barrier is the sheet's conduction edge less the Fermi level, and the hole barrier the Fermi level less its valence edge. The spacing is between the two facing planes of atoms. The work of separation parts the two without letting either relax.", "free_sheet": {"structure": "2H", "lattice_A": [3.304, 3.304], "ionisation_energy_eV": 5.622, "electron_affinity_eV": 3.817}, "values": {"electron_barrier_eV": 0.727, "hole_barrier_eV": 1.078, "work_function_of_slab_underside_eV": 4.853, "vacuum_level_change_on_adding_sheet_eV": -0.361, "rigid_work_of_separation_J_per_m2": 1.504, "spacing_between_outer_planes_A": 2.38}, "cells": [{"contact_thickness": "8 planes", "contact_strains": [0.0398, -0.0107], "area_A2": 75.62, "weight": 0.5, "values": {"electron_barrier_eV": 0.728, "hole_barrier_eV": 1.077, "work_function_of_slab_underside_eV": 4.862, "vacuum_level_change_on_adding_sheet_eV": -0.368, "rigid_work_of_separation_J_per_m2": 1.516, "spacing_between_outer_planes_A": 2.376}, "largest_force_eV_per_A": 0.03, "structure_from_learned_potential": {"cell_A": [[0.0, 5.722, 0.0], [-13.215, 0.0, 0.0], [0.0, 0.0, 27.399]], "symbols": ["Mo", "Se", "Se", "Mo", "Se", "Se", "Mo", "Se", "Se", "Mo", "Se", "Se", "Mo", "Se", "Se", "Mo", "Se", "Se", "Mo", "Se", "Se", "Mo", "Se", "Se", "Re", "Re", "Re", "Re", "Re", "Re", "Re", "Re", "Re", "Re", "Re", "Re", "Re", "Re", "Re", "Re", "Re", "Re", "Re", "Re", "Re", "Re", "Re", "Re", "Re", "Re", "Re", "Re", "Re", "Re", "Re", "Re", "Re", "Re", "Re", "Re", "Re", "Re", "Re", "Re", "Re", "Re", "Re", "Re", "Re", "Re", "Re", "Re"], "positions_A": [[-17.05, 3.846, 18.737], [-17.076, 5.777, 20.362], [-17.092, 5.751, 17.055], [-18.756, 6.718, 18.717], [-18.719, 8.623, 20.379], [-18.662, 8.615, 17.05], [-13.782, 3.845, 18.738], [-13.756, 5.777, 20.362], [-13.738, 5.752, 17.056], [-15.416, 6.733, 18.708], [-15.416, 8.611, 20.399], [-15.414, 8.613, 17.022], [-10.481, 3.87, 18.705], [-10.461, 5.749, 20.397], [-10.401, 5.752, 17.025], [-12.075, 6.721, 18.716], [-12.112, 8.623, 20.38], [-12.169, 8.615, 17.05], [-7.136, 3.872, 18.704], [-7.156, 5.749, 20.398], [-7.214, 5.752, 17.026], [-8.809, 6.692, 18.745], [-8.809, 8.641, 20.354], [-8.807, 8.607, 17.063], [-8.807, 2.862, 14.638], [-4.412, 2.857, 14.682], [0.009, 2.856, 14.68], [-8.807, -0.001, 14.708], [-4.382, -0.004, 14.648], [-0.019, -0.003, 14.648], [-6.605, 4.302, 13.914], [-2.201, 4.298, 13.917], [-11.01, 4.301, 13.915], [-6.607, 1.433, 13.917], [-2.2, 1.442, 13.912], [-11.007, 1.433, 13.917], [-8.81, 4.292, 12.374], [-4.405, 4.292, 12.374], [0.0, 4.292, 12.374], [-8.81, 1.43, 12.374], [-4.405, 1.43, 12.374], [0.0, 1.43, 12.374], [-6.607, 5.722, 11.611], [-2.202, 5.722, 11.611], [-11.012, 5.722, 11.611], [-6.607, 2.861, 11.611], [-2.202, 2.861, 11.611], [-11.012, 2.861, 11.611], [-8.81, 5.722, 9.962], [-4.405, 5.722, 9.962], [0.0, 5.722, 9.962], [-8.81, 2.861, 9.962], [-4.405, 2.861, 9.962], [0.0, 2.861, 9.962], [-6.607, 1.43, 9.183], [-2.202, 1.43, 9.183], [-11.012, 1.43, 9.183], [-6.607, 4.292, 9.183], [-2.202, 4.292, 9.183], [-11.012, 4.292, 9.183], [-8.81, 1.43, 7.596], [-4.405, 1.43, 7.596], [0.0, 1.43, 7.596], [-8.81, 4.292, 7.596], [-4.405, 4.292, 7.596], [0.0, 4.292, 7.596], [-6.607, 2.861, 7.0], [-2.202, 2.861, 7.0], [-11.012, 2.861, 7.0], [-6.607, 5.722, 7.0], [-2.202, 5.722, 7.0], [-11.012, 5.722, 7.0]]}, "structure_after_dft": {"cell_A": [[0.0, 5.722, 0.0], [-13.215, 0.0, 0.0], [0.0, 0.0, 27.399]], "symbols": ["Mo", "Se", "Se", "Mo", "Se", "Se", "Mo", "Se", "Se", "Mo", "Se", "Se", "Mo", "Se", "Se", "Mo", "Se", "Se", "Mo", "Se", "Se", "Mo", "Se", "Se", "Re", "Re", "Re", "Re", "Re", "Re", "Re", "Re", "Re", "Re", "Re", "Re", "Re", "Re", "Re", "Re", "Re", "Re", "Re", "Re", "Re", "Re", "Re", "Re", "Re", "Re", "Re", "Re", "Re", "Re", "Re", "Re", "Re", "Re", "Re", "Re", "Re", "Re", "Re", "Re", "Re", "Re", "Re", "Re", "Re", "Re", "Re", "Re"], "positions_A": [[-17.032, 3.824, 18.721], [-17.074, 5.759, 20.345], [-17.089, 5.745, 17.061], [-18.761, 6.701, 18.706], [-18.713, 8.611, 20.354], [-18.68, 8.605, 17.035], [-13.794, 3.824, 18.722], [-13.753, 5.759, 20.345], [-13.739, 5.745, 17.061], [-15.414, 6.738, 18.696], [-15.414, 8.602, 20.392], [-15.413, 8.594, 16.963], [-10.47, 3.868, 18.697], [-10.453, 5.743, 20.38], [-10.404, 5.738, 16.978], [-12.066, 6.701, 18.706], [-12.114, 8.611, 20.354], [-12.147, 8.605, 17.034], [-7.142, 3.868, 18.697], [-7.16, 5.743, 20.38], [-7.208, 5.738, 16.978], [-8.806, 6.681, 18.73], [-8.806, 8.625, 20.347], [-8.806, 8.605, 17.066], [-8.809, 2.855, 14.594], [-4.429, 2.849, 14.669], [0.024, 2.849, 14.67], [-8.81, -0.014, 14.707], [-4.368, -0.007, 14.617], [-0.036, -0.007, 14.617], [-6.605, 4.308, 13.916], [-2.202, 4.307, 13.92], [-11.015, 4.308, 13.917], [-6.607, 1.445, 13.92], [-2.202, 1.454, 13.91], [-11.012, 1.445, 13.92], [-8.81, 4.292, 12.361], [-4.405, 4.292, 12.361], [0.0, 4.292, 12.361], [-8.81, 1.43, 12.361], [-4.405, 1.43, 12.361], [0.0, 1.43, 12.361], [-6.607, 5.722, 11.632], [-2.202, 5.722, 11.632], [-11.012, 5.722, 11.632], [-6.607, 2.861, 11.632], [-2.202, 2.861, 11.632], [-11.012, 2.861, 11.632], [-8.81, 5.722, 9.982], [-4.405, 5.722, 9.982], [0.0, 5.722, 9.982], [-8.81, 2.861, 9.982], [-4.405, 2.861, 9.982], [0.0, 2.861, 9.982], [-6.607, 1.43, 9.253], [-2.202, 1.43, 9.253], [-11.012, 1.43, 9.253], [-6.607, 4.292, 9.253], [-2.202, 4.292, 9.253], [-11.012, 4.292, 9.253], [-8.81, 1.43, 7.635], [-4.405, 1.43, 7.635], [0.0, 1.43, 7.635], [-8.81, 4.292, 7.635], [-4.405, 4.292, 7.635], [0.0, 4.292, 7.635], [-6.607, 2.861, 7.035], [-2.202, 2.861, 7.035], [-11.012, 2.861, 7.035], [-6.607, 5.722, 7.035], [-2.202, 5.722, 7.035], [-11.012, 5.722, 7.035]]}}, {"contact_thickness": "10 planes", "contact_strains": [0.0398, -0.0107], "area_A2": 75.62, "weight": 0.5, "values": {"electron_barrier_eV": 0.725, "hole_barrier_eV": 1.08, "work_function_of_slab_underside_eV": 4.845, "vacuum_level_change_on_adding_sheet_eV": -0.353, "rigid_work_of_separation_J_per_m2": 1.493, "spacing_between_outer_planes_A": 2.384}, "largest_force_eV_per_A": 0.03, "structure_from_learned_potential": {"cell_A": [[0.0, 5.722, 0.0], [-13.215, 0.0, 0.0], [0.0, 0.0, 29.776]], "symbols": ["Mo", "Se", "Se", "Mo", "Se", "Se", "Mo", "Se", "Se", "Mo", "Se", "Se", "Mo", "Se", "Se", "Mo", "Se", "Se", "Mo", "Se", "Se", "Mo", "Se", "Se", "Re", "Re", "Re", "Re", "Re", "Re", "Re", "Re", "Re", "Re", "Re", "Re", "Re", "Re", "Re", "Re", "Re", "Re", "Re", "Re", "Re", "Re", "Re", "Re", "Re", "Re", "Re", "Re", "Re", "Re", "Re", "Re", "Re", "Re", "Re", "Re", "Re", "Re", "Re", "Re", "Re", "Re", "Re", "Re", "Re", "Re", "Re", "Re", "Re", "Re", "Re", "Re", "Re", "Re", "Re", "Re", "Re", "Re", "Re", "Re"], "positions_A": [[-11.537, 1.014, 21.082], [-11.557, 2.891, 22.776], [-11.617, 2.894, 19.405], [-13.21, 3.834, 21.124], [-13.21, 5.784, 22.732], [-13.209, 5.748, 19.438], [-8.235, 0.985, 21.113], [-8.261, 2.916, 22.738], [-8.28, 2.89, 19.43], [-9.943, 3.858, 21.093], [-9.905, 5.764, 22.754], [-9.849, 5.756, 19.427], [-4.969, 0.984, 21.114], [-4.944, 2.917, 22.737], [-4.923, 2.892, 19.431], [-6.603, 3.873, 21.082], [-6.602, 5.75, 22.775], [-6.6, 5.752, 19.397], [-1.667, 1.012, 21.082], [-1.648, 2.89, 22.775], [-1.586, 2.894, 19.404], [-3.262, 3.861, 21.092], [-3.299, 5.764, 22.756], [-3.355, 5.755, 19.426], [-8.786, 2.858, 17.022], [-4.423, 2.858, 17.022], [0.003, 2.86, 17.08], [-8.817, -0.004, 17.054], [-4.395, -0.004, 17.053], [0.004, 0.002, 17.012], [-6.605, 4.302, 16.283], [-2.198, 4.294, 16.29], [-11.011, 4.294, 16.29], [-6.605, 1.437, 16.288], [-2.2, 1.44, 16.287], [-11.009, 1.44, 16.287], [-8.81, 4.292, 14.749], [-4.405, 4.292, 14.749], [0.0, 4.292, 14.749], [-8.81, 1.43, 14.749], [-4.405, 1.43, 14.749], [0.0, 1.43, 14.749], [-6.607, 5.722, 13.967], [-2.202, 5.722, 13.967], [-11.012, 5.722, 13.967], [-6.607, 2.861, 13.967], [-2.202, 2.861, 13.967], [-11.012, 2.861, 13.967], [-8.81, 5.722, 12.341], [-4.405, 5.722, 12.341], [0.0, 5.722, 12.341], [-8.81, 2.861, 12.341], [-4.405, 2.861, 12.341], [0.0, 2.861, 12.341], [-6.607, 1.43, 11.595], [-2.202, 1.43, 11.595], [-11.012, 1.43, 11.595], [-6.607, 4.292, 11.595], [-2.202, 4.292, 11.595], [-11.012, 4.292, 11.595], [-8.81, 1.43, 9.972], [-4.405, 1.43, 9.972], [0.0, 1.43, 9.972], [-8.81, 4.292, 9.972], [-4.405, 4.292, 9.972], [0.0, 4.292, 9.972], [-6.607, 2.861, 9.186], [-2.202, 2.861, 9.186], [-11.012, 2.861, 9.186], [-6.607, 5.722, 9.186], [-2.202, 5.722, 9.186], [-11.012, 5.722, 9.186], [-8.81, 2.861, 7.595], [-4.405, 2.861, 7.595], [0.0, 2.861, 7.595], [-8.81, 5.722, 7.595], [-4.405, 5.722, 7.595], [0.0, 5.722, 7.595], [-6.607, 4.292, 7.0], [-2.202, 4.292, 7.0], [-11.012, 4.292, 7.0], [-6.607, 1.43, 7.0], [-2.202, 1.43, 7.0], [-11.012, 1.43, 7.0]]}, "structure_after_dft": {"cell_A": [[0.0, 5.722, 0.0], [-13.215, 0.0, 0.0], [0.0, 0.0, 29.776]], "symbols": ["Mo", "Se", "Se", "Mo", "Se", "Se", "Mo", "Se", "Se", "Mo", "Se", "Se", "Mo", "Se", "Se", "Mo", "Se", "Se", "Mo", "Se", "Se", "Mo", "Se", "Se", "Re", "Re", "Re", "Re", "Re", "Re", "Re", "Re", "Re", "Re", "Re", "Re", "Re", "Re", "Re", "Re", "Re", "Re", "Re", "Re", "Re", "Re", "Re", "Re", "Re", "Re", "Re", "Re", "Re", "Re", "Re", "Re", "Re", "Re", "Re", "Re", "Re", "Re", "Re", "Re", "Re", "Re", "Re", "Re", "Re", "Re", "Re", "Re", "Re", "Re", "Re", "Re", "Re", "Re", "Re", "Re", "Re", "Re", "Re", "Re"], "positions_A": [[-11.543, 1.018, 21.063], [-11.561, 2.895, 22.746], [-11.611, 2.892, 19.348], [-13.207, 3.836, 21.098], [-13.208, 5.779, 22.714], [-13.208, 5.757, 19.43], [-8.22, 0.979, 21.093], [-8.262, 2.914, 22.716], [-8.275, 2.898, 19.426], [-9.946, 3.853, 21.074], [-9.901, 5.763, 22.722], [-9.862, 5.759, 19.402], [-4.98, 0.979, 21.094], [-4.938, 2.914, 22.716], [-4.926, 2.898, 19.427], [-6.6, 3.887, 21.066], [-6.6, 5.755, 22.762], [-6.599, 5.75, 19.345], [-1.658, 1.017, 21.064], [-1.64, 2.895, 22.746], [-1.589, 2.892, 19.349], [-3.255, 3.854, 21.074], [-3.299, 5.763, 22.723], [-3.339, 5.759, 19.401], [-8.775, 2.852, 16.981], [-4.44, 2.852, 16.98], [-0.0, 2.846, 17.066], [-8.835, -0.014, 17.028], [-4.381, -0.014, 17.029], [0.0, -0.007, 16.957], [-6.607, 4.317, 16.267], [-2.205, 4.305, 16.278], [-11.009, 4.305, 16.278], [-6.607, 1.444, 16.276], [-2.206, 1.448, 16.274], [-11.008, 1.448, 16.273], [-8.81, 4.292, 14.718], [-4.405, 4.292, 14.718], [0.0, 4.292, 14.718], [-8.81, 1.43, 14.718], [-4.405, 1.43, 14.718], [0.0, 1.43, 14.718], [-6.607, 5.722, 13.98], [-2.202, 5.722, 13.98], [-11.012, 5.722, 13.98], [-6.607, 2.861, 13.98], [-2.202, 2.861, 13.98], [-11.012, 2.861, 13.98], [-8.81, 5.722, 12.354], [-4.405, 5.722, 12.354], [0.0, 5.722, 12.354], [-8.81, 2.861, 12.354], [-4.405, 2.861, 12.354], [0.0, 2.861, 12.354], [-6.607, 1.43, 11.626], [-2.202, 1.43, 11.626], [-11.012, 1.43, 11.626], [-6.607, 4.292, 11.626], [-2.202, 4.292, 11.626], [-11.012, 4.292, 11.626], [-8.81, 1.43, 9.993], [-4.405, 1.43, 9.993], [0.0, 1.43, 9.993], [-8.81, 4.292, 9.993], [-4.405, 4.292, 9.993], [0.0, 4.292, 9.993], [-6.607, 2.861, 9.262], [-2.202, 2.861, 9.262], [-11.012, 2.861, 9.262], [-6.607, 5.722, 9.262], [-2.202, 5.722, 9.262], [-11.012, 5.722, 9.262], [-8.81, 2.861, 7.659], [-4.405, 2.861, 7.659], [0.0, 2.861, 7.659], [-8.81, 5.722, 7.659], [-4.405, 5.722, 7.659], [0.0, 5.722, 7.659], [-6.607, 4.292, 7.036], [-2.202, 4.292, 7.036], [-11.012, 4.292, 7.036], [-6.607, 1.43, 7.036], [-2.202, 1.43, 7.036], [-11.012, 1.43, 7.036]]}}], "notes_on_the_results": {"notes": ["the sheet is chemically bound, by over 1 J/m², so mixed states may lie in its gap, and the barriers only say where the free sheet's edges would lie"]}, "run_times": ["starting structure from the learned potential PET-MAD, 2 runs (72 to 84 atoms): 52 to 55 s each on 16 vCPUs (AMD EPYC).", "r²SCAN+rVV10 relaxation in our DFT code, 2 runs (72 to 84 atoms): 504 to 1,034 s each on 16 vCPUs (AMD EPYC).", "r²SCAN+rVV10 single point in our DFT code, 2 runs (72 to 84 atoms): 100 to 115 s each on 60 vCPUs (AMD EPYC, Intel Xeon).", "r²SCAN+rVV10 single points on the whole and its two parts in our DFT code, 2 runs (72 to 84 atoms): 402 to 461 s each on 16 vCPUs (AMD EPYC)."]}